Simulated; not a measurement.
{"formula": "Ag2InBS4", "space_group": "I-4", "property": "second-order optical susceptibility", "method": {"name": "r²SCAN perturbation theory to third order, for the electrons at low frequency with the ions held", "program": "The DFT code, with our own scripts for the figures over directions", "known_error": "In our tests on CdTe, ZnGeP₂, GaAs and ZnO, whose gaps in r²SCAN are under 1.5 eV, the largest entries were 1.2, 1.2, 1.35 and 3.2 times those measured with infrared light (ZnO's by Zu et al., arXiv:2304.14532), and a smaller entry was far rougher."}, "notes": ["The response has local fields but no excitons, and keeps r²SCAN's own gap, which is about 1.5 eV on its k-mesh, though a mesh can miss the band edges.", "d is half of χ⁽²⁾, in Voigt's notation with x, y and z along a, b and c. Symmetry, and Kleinman's at low frequency, gives the entries that aren't listed, and all change sign in the inverted crystal.", "A powder's d is Kurtz and Perry's root mean square over orientations, which ignores phase matching. The largest d is a size, without its sign.", "The remaining notes are on the crystal's structure and ground state.", "r²SCAN puts Cu's and Ag's filled d levels too high, so such a compound's gap is typically 0.6 to 1.1 eV too narrow, and can close."], "values": {"powder_d_pm_per_V": 32.5, "largest_d_with_pump_and_harmonic_polarised_alike_pm_per_V": 44.4, "light_polarised_for_that_d": "at θ = 55° from z and φ = −12° from x", "d_pm_per_V": {"d31": -35.2, "d14": 15.6}, "refractive_indices_for_light_polarised": {"across c": 2.625, "along c": 2.589}, "miller_ratio_pm_per_V": 0.164}, "structure": {"cell": {"a": 5.657, "c": 10.108}, "sites": [["Ag", "2a", 0, 0, 0], ["Ag", "2c", 0, 0.5, 0.25], ["In", "2b", 0, 0, 0.5], ["B", "2d", 0, 0.5, 0.75], ["S", "8g", 0.1993, 0.2954, 0.6437]], "relaxed_in": "r²SCAN", "starting_structure": "a calculated one, made by putting other elements into a structure from the Materials Project or the Crystallography Open Database and relaxing it with the learned potential PET-OMat"}, "ground_state": {"method": "r²SCAN", "program": "dft", "energy_above_hull_meV_per_atom": 23, "magnetic_order": "none"}, "notes_on_the_results": {"notes": ["Miller's ratio is the powder's d over the cube of the mean linear susceptibility. The run bounds its own numerical error at 0.02 pm/V in an entry of d."]}, "run_times": {"this_property": ["r²SCAN DFPT Raman tensors and χ⁽²⁾ with their ground state (8 atoms, 4×4×4 k-mesh, 7×7×7 k-mesh for the density and further k-points of its own for the field's response): 2.9 min on 16 vCPUs (AMD EPYC)."]}}